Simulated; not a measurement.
{"formula": "Cd4BeS5", "space_group": "I-4", "property": "point defect", "of": {"defect": "Be vacancy"}, "method": {"name": "HSE06 supercell at one k-point, with the atoms held where r²SCAN left them after a search in PBEsol, and corrected for its size", "program": "VASP 6.6.1, with our DFT code for the band gap and the permittivities, and pydefect 0.10.1 for the correction", "known_error": "This sort of defect wasn't checked systematically, but donors' levels deeper than 0.1 eV were 0.3 eV from measured ones on average, and anion vacancies' 0.5 eV; it binds localised holes less deeply than our study in r²SCAN, by up to 2 eV in the widest gaps."}, "notes": ["Only the nearest neighbours are listed, so longer bonds may be left out.", "The remaining notes are on the crystal's structure and ground state.", "The gap in r²SCAN is typically 20 to 30% too narrow, by our tests."], "caution": "Some of these results are doubtful; see the notes after them.", "values": {"host_band_gap_eV": 2.6, "stable_charges": [4, 2, 0, -2], "further_charges_may_be_stable": true, "transition_levels": [{"charges": "+4/+2", "above_valence_band_eV": 0.12, "below_conduction_band_eV": 2.48}, {"charges": "+2/0", "above_valence_band_eV": 0.83, "below_conduction_band_eV": 1.76}, {"charges": "0/-2", "above_valence_band_eV": 1.21, "below_conduction_band_eV": 1.39}]}, "structure": {"cell": {"a": 8.922, "c": 5.691}, "sites": [["Cd", "8g", 0.1045, 0.2902, 0.4999], ["Be", "2a", 0, 0, 0], ["S", "2c", 0, 0.5, 0.25], ["S", "8g", 0.0837, 0.8217, 0.786]], "relaxed_in": "r²SCAN", "starting_structure": "a calculated one, made by putting other elements into a structure from the Materials Project or the Crystallography Open Database and relaxing it with the learned potential PET-OMat"}, "ground_state": {"method": "r²SCAN", "program": "our DFT code", "energy_above_hull_meV_per_atom": 25, "magnetic_order": "none"}, "notes_on_the_results": {"notes": ["Charges from +4 to −2 were calculated, in a supercell of 50 atoms whose images lie 10.6 Å apart. There, at one mean-value k-point, away from Γ, VASP relaxed 41 defect structures with PBEsol, and then, with r²SCAN, the best at each charge that the defect held. A relaxation stops, often at its first step in the second functional, once it is predicted to gain under 4 meV more in the first or 8 meV in the second, and that gain is counted. One that runs out of steps may have up to 50 meV left. The size correction (after Kumagai and Oba) uses a static permittivity of 9.1.", "VASP then ran HSE06 on seven of the defect's structures and on the perfect cell, with the atoms held. Those are the states that were stable in r²SCAN or might become so, and the hybrid hasn't tested any other charge. The valence-band top is the perfect cell's highest level, moved by r²SCAN's step from its k-point to the true top, and the gap of 2.6 eV is HSE06's by our DFT code.", "As the Fermi level rises through the gap, the defect's charge goes from +4 to +2, then 0, then −2. (+4/+2) lies 0.12 eV above the valence-band top and 2.48 eV below the conduction-band bottom. It takes more than one electron at once (negative U), and there the charge +3 lies 0.16 eV higher. (+2/0) lies 0.83 eV above the valence-band top and 1.76 eV below the conduction-band bottom. It takes more than one electron at once, and there the charge +1 lies at most 0.83 eV higher (which is what a free hole adds to the charge of 0), so the size of any negative U isn't known. (0/−2) lies 1.21 eV above the valence-band top and 1.39 eV below the conduction-band bottom. It takes more than one electron at once (negative U), and there the charge −1 lies 0.23 eV higher.", "Counting from the valence-band top, the study from r²SCAN's energies, in the same gap, has (+4/+2) at 0.03 eV; (+2/0) at 0.74 eV; (0/−1) unsettled at 0.91 eV; (−1/−2) at 1.28 eV. That study's energy at a charge of −1 isn't plain r²SCAN's, whose self-interaction tends to spread a carrier. The trapped hole's energy is taken from its orbital, as calculated in the same structure without that carrier.", "At a charge of −2, its 4 nearest S (at first 2.14 Å away) move about 0.05 Å outwards. At a charge of 0, its 4 nearest S (at first 2.14 Å away) move by up to 0.1 Å outwards and 0.3 Å inwards, and two S have formed a bond of 2.10 Å. At a charge of +2, one S atom nearby moves 1.9 Å, into the empty site, and then has 2 S at 2.08 Å. At a charge of +4, one S atom nearby moves 1.8 Å towards the site, and then has 2 S at 1.98 to 2.10 Å, while one other S atom moves 1.8 Å towards the site, and 4 atoms have between them formed 3 S–S bonds of 1.98 to 2.11 Å.", "With self-interaction taken out, the study in r²SCAN traps a hole 1.28 eV from the valence-band top, at a charge of −1. Methods can differ by half an eV or more on such a carrier, even on one structure.", "At a charge of 0 or above, the vacancy's holes can bond the anions around it in many ways. So further starting structures brought those anions together, or moved one towards the empty site. The most promising new structures, if any, were also relaxed in r²SCAN, and count where it finds them clearly lower. A still lower one isn't ruled out. That near the valence-band top, and at so high a charge, (+4/+2) may not lie in the gap at all, given the error of the correction for the cell's size.", "HSE06 often makes so wide a gap too narrow, by a few tenths of an eV or, in the widest, by over 2 eV, so levels may lie further from one edge or both than is given, and one just inside the true gap may be missed."]}, "run_times": {"this_property": ["Our DFT code, r²SCAN single point (10 atoms, 45 k-points): 7 s on 4 vCPUs (Intel Xeon 6975P-C).", "Our DFT code, HSE06 single point (10 atoms, 45 k-points): 35 s on 16 vCPUs (AMD EPYC).", "Our DFT code, r²SCAN single point with band energies (10 atoms, 5×5×5 k-mesh, bands at 4 k-points): 13 s on 4 vCPUs (AMD EPYC).", "Our DFT code, r²SCAN DFPT Γ-point phonons, permittivity and Born charges with their ground state (10 atoms, 81 k-points, further k-points of its own for the field's response): 49 s on 16 vCPUs (AMD EPYC).", "pydefect, finite-size charge corrections, 53 runs: 2 to 4 s each on 4 vCPUs, summing to 2.5 min.", "Its runs, timed or not, include those on the perfect crystal, and the semilocal search for the defect's structures."]}}